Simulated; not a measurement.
{"formula": "Sc5AgGa4", "space_group": "P4/mmm", "property": "plasma frequency and Fermi velocity", "method": {"name": "r²SCAN", "program": "The DFT code and BoltzTraP2 26.3.1", "known_error": "In our tests on 28 metals, its plasma frequencies missed the measured ones by 13% in the median and were mostly too high, most of all in the magnets Fe and FeSn, at 1.7 and 2.6 times the measured."}, "notes": ["BoltzTraP2 interpolated the bands from 720 irreducible k-points. The sums over the Fermi surface are at 300 K, without spin–orbit coupling. The plasma frequency is Drude's, unscreened. All electrons are taken to have one mean free path λ, which isn't calculated. Correlations that make electrons heavier are left out."], "structure": {"cell": {"a": 3.351, "c": 16.838}, "sites": [["Sc", "1a", 0, 0, 0], ["Sc", "2g", 0, 0, 0.1974], ["Sc", "2g", 0, 0, 0.3953], ["Ag", "1d", 0.5, 0.5, 0.5], ["Ga", "2h", 0.5, 0.5, 0.0986], ["Ga", "2h", 0.5, 0.5, 0.2978]], "relaxed_in": "r²SCAN", "starting_structure": "a calculated one, made by putting other elements into a structure from the Materials Project or the Crystallography Open Database and relaxing it with the learned potential PET-OMat"}, "values": {"plasma_frequency_eV": 2.83, "rms_fermi_velocity_1e5_m_per_s": 3.02, "resistivity_times_mean_free_path_1e-16_ohm_m2": 22.7, "lowest_plasma_frequency_eV": 1.8, "highest_plasma_frequency_eV": 3.23, "resistivity_times_mean_free_path_along_best_axis_1e-16_ohm_m2": 17.6, "resistivity_times_mean_free_path_along_worst_axis_1e-16_ohm_m2": 55.1}, "ground_state": {"method": "r²SCAN", "program": "dft", "energy_above_hull_meV_per_atom": 48, "magnetic_order": "none"}, "notes_on_the_results": {"notes": ["The plasma frequency is 3.23 eV in the ab plane and 1.80 along c, with a root mean square of 2.83. On their own k-mesh, these sums have 0.63 states per eV and atom at the Fermi level.", "The resistivity times λ is 17.6 × 10⁻¹⁶ Ω m² in the ab plane and 55.1 along c, with a harmonic mean of 22.7."]}, "run_times": {"this_property": ["r²SCAN single point with band energies (10 atoms, 288 k-points, bands at 56 k-points): 20 s on 4 vCPUs (AMD EPYC).", "r²SCAN single point with band energies, 6 runs (10 atoms, 288 k-points): from 8 s (bands at 128 k-points) to 20 s (bands at 720 k-points) on 16 vCPUs (AMD EPYC), summing to 95 s.", "BoltzTraP2, band interpolation and Boltzmann transport, 4 runs (10 atoms, 10 bands): from 5 s (275 irreducible k-points) to 9 s (720 irreducible k-points) on 4 vCPUs, summing to 27 s.", "Together these used 28 vCPU-minutes."]}}